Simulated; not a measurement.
{"formula": "NbBr2Cl2", "space_group": "Immm", "property": "effective masses", "method": {"name": "r²SCAN+rVV10 without spin–orbit coupling or phonons, as the bare bands' conductivity masses, averaged over each edge's carriers at 300 K", "program": "The DFT code and BoltzTraP2 26.3.1", "known_error": "We have no test on bands as narrow as its holes', whose masses depend strongly on the functional, and whose real carriers often hop as small polarons, while in our tests the electrons' masses of 12 semiconductors were 8% off HSE06's."}, "notes": ["A carrier's mass is the harmonic mean over directions.", "The distance to the next band is the least at one k-point, among the states within 0.1 eV of the edge.", "Values are capped at 50 mₑ. A heavier mass is only rough, and the interpolation's noise can make it far too light.", "Coordinates of k are in the reciprocal axes of the conventional cell.", "The remaining notes are on the crystal's structure and ground state.", "The gap of a halide in r²SCAN+rVV10 is typically 25 to 35% too narrow, by our tests."], "structure": {"cell": {"a": 7.076, "b": 8.091, "c": 9.304}, "sites": [["Nb", "4e", 0.2158, 0, 0], ["Br", "4i", 0, 0, 0.2216], ["Br", "4j", 0.5, 0, 0.1925], ["Cl", "8n", 0.2407, 0.2849, 0]], "relaxed_in": "r²SCAN+rVV10", "starting_structure": "a calculated one from the Open Quantum Materials Database"}, "values": {"electron_mass_mₑ": 2.9, "electron_masses_by_direction_mₑ": {"along c": 2.0, "along a": 3.2, "along b": 4.3}, "electron_density_of_states_mass_mₑ": 3.4, "effective_density_of_conduction_states_at_300_K_per_cm3": 1.6e+20, "conduction_bottom_at": "Γ", "distance_to_the_next_conduction_band_eV": 0.28, "hole_mass_mₑ": 25, "hole_masses_by_direction_mₑ": {"along a": 10, "along c": "over 50", "along b": "over 50"}, "hole_density_of_states_mass_mₑ": 25, "effective_density_of_valence_states_at_300_K_per_cm3": 3.2e+21, "valence_top_at": "near k = (0.17, 0.06, 0.56)", "distance_to_the_next_valence_band_eV": 0.76}, "ground_state": {"method": "r²SCAN+rVV10", "program": "dft", "energy_above_hull_meV_per_atom": 0, "magnetic_order": "none"}, "notes_on_the_results": {"notes": ["Holes, whose edge lies at a point near k = (0.17, 0.06, 0.56): 9.98 mₑ along a, 69 along c and 140 along b, with a harmonic mean of 24.6. Their density-of-states mass, with all bands and valleys, is 25.4 mₑ. At the edge's own wavevector, the next band lies 1.11 eV lower. Among the states within 0.1 eV of the edge, that vertical distance falls to about 0.76 eV.", "The remaining notes are on the crystal's structure and ground state.", "The crystal's relaxation began in space group C2/m with 10 atoms in the primitive cell, and ended within 0.03 Å of the higher symmetry of space group Immm."]}, "run_times": {"this_property": ["r²SCAN+rVV10 single point with band energies, 5 runs (10 atoms, 45 k-points): from 5 s (bands at 68 k-points) to 13 s (bands at 320 k-points) on 16 vCPUs (AMD EPYC), summing to 49 s.", "r²SCAN+rVV10 single point with band energies (10 atoms, 45 k-points, bands at 1 k-point): 6 s on 4 vCPUs (Intel Xeon).", "BoltzTraP2, band interpolation and Boltzmann transport (10 atoms, 3 bands, 561 irreducible k-points): 9 s on 4 vCPUs (Intel Xeon).", "Together these used 14 vCPU-minutes."]}}